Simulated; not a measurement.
{"formula": "K2EuMgSb2", "space_group": "Pmc2_1", "property": "effective masses", "method": {"name": "r²SCAN+rVV10 without spin–orbit coupling or phonons, as the bare bands' conductivity masses, averaged over each edge's carriers at 300 K", "program": "The DFT code and BoltzTraP2 26.3.1", "known_error": "We have no test on magnets or on bands as narrow as its holes', whose masses depend strongly on the functional, and whose real carriers often hop as small polarons."}, "notes": ["A carrier's mass is the harmonic mean over directions.", "The distance to the next band is the least at one k-point, among the states within 0.1 eV of the edge.", "A density-of-states mass is that of one band with both spins which would hold as many carriers.", "The moments are held in their order, which a real crystal may have lost at 300 K. Another order, even of nearly the same energy, can halve or double a heavy mass.", "Values are capped at 50 mₑ. A heavier mass is only rough, and the interpolation's noise can make it far too light.", "r²SCAN+rVV10 puts europium's filled 4f states too high, so the holes here may be theirs where a real crystal's aren't.", "Coordinates of k are in the reciprocal axes of the conventional cell.", "The remaining notes are on the crystal's structure and ground state.", "r²SCAN can make the volume of a compound of divalent Eu 5% too small.", "r²SCAN puts europium's filled 4f states too high, so the real gap may be much wider than r²SCAN's.", "The ground state's two gaps alone don't show whether spin–orbit coupling has inverted the bands.", "r²SCAN+rVV10 can choose the wrong magnetic order, or give one to a crystal that really has none."], "caution": "Some of these results are doubtful; see the notes after them.", "structure": {"cell": {"a": 4.954, "b": 9.786, "c": 8.032}, "sites": [["K", "2a", 0, 0.1594, 0], ["K", "2b", 0.5, 0.0756, 0.304], ["Eu", "2a", 0, 0.4559, 0.3312], ["Mg", "2b", 0.5, 0.3263, 0.6747], ["Sb", "2a", 0, 0.1919, 0.581], ["Sb", "2b", 0.5, 0.3925, 0.0441]], "relaxed_in": "r²SCAN+rVV10", "starting_structure": "a calculated one, made by putting other elements into a structure from the Materials Project or the Crystallography Open Database and relaxing it with the learned potential PET-OMat"}, "values": {"electron_mass_mₑ": 0.52, "electron_masses_by_direction_mₑ": {"along a": 0.36, "along c": 0.47, "along b": 1.2}, "electron_density_of_states_mass_mₑ": 0.39, "effective_density_of_conduction_states_at_300_K_per_cm3": 6.2e+18, "conduction_bottom_at": "Γ", "distance_to_the_next_conduction_band_of_its_spin_eV": 0.45, "distance_to_the_conduction_bottom_of_the_other_spin_eV": 0.06, "hole_mass_mₑ": 4.5, "hole_masses_by_direction_mₑ": {"along c": 2.4, "along a": 4.1, "along b": "over 50"}, "hole_density_of_states_mass_mₑ": 3.6, "effective_density_of_valence_states_at_300_K_per_cm3": 1.7e+20, "valence_top_at": "near k = (0.1, 0.25, 0)", "distance_to_the_next_valence_band_of_its_spin_eV": 0.02, "distance_to_the_valence_top_of_the_other_spin_eV": 0.96}, "ground_state": {"method": "r²SCAN+rVV10", "program": "dft", "energy_above_hull_meV_per_atom": 1, "magnetic_order": "ferromagnetic", "kind_of_order_is_decided_in_this_method": false}, "notes_on_the_results": {"notes": ["Spin–orbit coupling, which is left out, takes much of r²SCAN+rVV10's gap, so the real masses may be far from these, and even several times lighter.", "Holes, whose edge lies at a point near k = (0.1, 0.25, 0): 2.43 mₑ along c, 4.06 along a and 190 along b, with a harmonic mean of 4.52. Their density-of-states mass, that of one band with both spins which would hold as many carriers as all their valleys do, is 3.56 mₑ. At the edge's own wavevector, the next band of its spin lies 0.11 eV lower. Among the states within 0.1 eV of the edge, that vertical distance falls to about 0.02 eV. The other spin's edge lies about 0.96 eV lower.", "HSE06 puts the valence top at Γ, so the holes' masses may differ from these.", "The gap of these bands, 0.17 eV, is well under HSE06's, 1.00, so their edges may be other states than the real ones, or have other shapes.", "The remaining notes are on the crystal's structure and ground state.", "The magnetic order is undecided, since the lowest states are too close to rank with confidence."]}, "run_times": {"this_property": ["r²SCAN+rVV10 single point with band energies, 7 runs (12 atoms, 96 k-points, spin-polarised): from 19 s (bands at 1 k-point) to 4.4 min (bands at 320 k-points) on 16 vCPUs (Intel Xeon), summing to 12 min.", "BoltzTraP2, band interpolation and Boltzmann transport (12 atoms, 17 bands, 487 irreducible k-points): 15 s on 4 vCPUs (Intel Xeon).", "Together these used 3.2 vCPU-hours."]}}